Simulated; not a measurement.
{"material": "amorphous SiO₂/largely crystalline HfO₂ with an oxide layer of 50% Mo and 50% Y", "family": "dipole layers between amorphous silica and largely crystalline hafnia", "design": {"dopant": "Y", "codopant": "Mo", "share": 50}, "added_cations_1e14_per_cm2": {"Mo": 3.63, "Y": 3.63}, "method": "Learned potentials made this structure. NEP89 quenched the two films, and PET-MAD relaxed them, and then, with every mass set to 25 u, melted the middle of the stack at 5000 K, held it at 3200 K for 4.5 ps, cooled it to 1400 K in 9 ps and then to 100 K, and relaxed it. r²SCAN at 500 eV (PAW, Γ point, dipole correction) then relaxed it for up to 12 steps, towards 0.12 eV/Å. Atoms tagged 0 stayed where the potentials put them, and those tagged 2 moved as one body. The undoped stacks' and crystalline oxides' values were calculated beforehand in the DFT code, with the same PAW files. A threshold shift is the vacuum step of a blank, which is the same stack with a layer of HfO₂, less this stack's.", "check_against_measurements": "This method missed its check: for six elements, differences between mean shifts were 0.32 V off, where 0.25 was allowed and predicting no change gives 0.44. That supports a large change's direction, and not its size. The other quantities are unchecked. No measured shift was compared for Mo. Measured with Y alone, in other stacks: −0.14 V for 0.1 nm of its oxide, and −0.22 V for 0.7 nm (Zheng et al., IEEE Transactions on Electron Devices, 2022).", "limits": "There is no silicon channel, gate metal or fixed charge, and the layer was put at the interface by hand. The potentials have no explicit long-range electrostatics. PET-MAD's energies favour large dipoles more than r²SCAN's do, so it probably exaggerates differences between layers. The slab's free faces can set its gap. The melt's height is fixed by an assumed volume for each oxide, which the added thickness mostly repeats.", "note": "This is one small glass. Its step scatters from glass to glass by 0.6 to 1.2 V, depending on the layer, so only the mean of many is a prediction. A state's shares are as the DFT code divides it among the atoms, and another division would give other shares.", "zero_of_the_shifts": "The blank only adds HfO₂ to HfO₂, which should shift nothing, yet its vacuum step lies 0.26 ± 0.05 V from that of the stack with no layer, for an unknown cause. So the zero of these shifts is unsure by about that much, and those from the blank were mostly more negative than the measured ones. This layer's mean shift is negative from the blank and positive from the stack with no layer, so the calculation doesn't show which way it moves a threshold.", "threshold_shift_of_all_cells_V": {"mean": -0.226, "standard_error": 0.074, "cells": 128, "mean_from_the_stack_with_no_layer": 0.039}, "r2SCAN": {"vacuum_step_hafnia_less_silica_eV": 0.03, "slab_gap_eV": 2.193, "highest_filled_state_shares": {"O": 0.94, "Si": 0.0, "Hf": 0.06, "Y": 0.0, "Mo": 0.0}, "lowest_empty_state_shares": {"O": 0.37, "Si": 0.0, "Hf": 0.05, "Y": 0.01, "Mo": 0.57}, "threshold_shift_V": -1.623, "largest_force_left_eV_per_angstrom": 0.111, "dopants": {"Mo": {"effective_coordination_number": 4.05, "oxygen_bond_angstrom": 1.775, "share_of_its_oxygens_on_Si": 0.0, "share_of_its_oxygens_on_Hf": 0.59}, "Y": {"effective_coordination_number": 4.6, "oxygen_bond_angstrom": 2.219, "share_of_its_oxygens_on_Si": 0.38, "share_of_its_oxygens_on_Hf": 0.38}}, "Si_O_Si_bridges": 46, "oxygens_on_one_Si": 4, "O_O_bonds": 0}, "structure_from_the_learned_potentials": {"cell_angstrom": [10.5, 10.5, 30.0], "elements": "O O O Si O O Si O O Si Si Si O O Si Si O Si O Si O Si Si Si O O Si O Si O O O Si Si O O Si O O Si O O Si O O O O O O O O O O Si O Si Si O O Si O O O O O O O O Si O O O O O O O Hf Hf Hf Hf Hf Hf O Hf O Hf O O O O Hf O Hf O O O Hf O O Hf O O O O O O Hf Hf O O O O Hf Hf O O O O O O O O O O Hf O O O O O Hf Hf Hf Hf O Hf O Hf O O O O O Hf O O O Y Y O Mo O O O Mo Y O O O O O O O O Mo O O O Y Mo", "tags": "10010000100000111011110111110010001010000100001011110011000110000111010121122221211111121222112222112211111121212121211121222121221122221212122111111111111111111111111111", "positions_angstrom": [[1.043, 10.03, 12.589], [1.394, 6.51, 7.381], [8.62, 4.161, 5.124], [0.691, 6.469, 10.876], [8.257, 10.079, 8.663], [5.277, 7.773, 5.595], [3.845, 8.242, 6.163], [9.301, 0.424, 6.562], [5.046, 8.309, 10.147], [4.896, 7.31, 8.874], [1.675, 0.043, 8.749], [8.517, 4.153, 8.252], [9.757, 8.275, 7.295], [2.667, 0.768, 7.712], [8.357, 10.425, 10.221], [6.842, 1.675, 10.928], [6.082, 2.254, 12.157], [6.628, 7.547, 6.449], [4.448, 5.878, 9.54], [2.514, 10.38, 11.857], [3.982, 2.151, 9.817], [7.676, 7.627, 12.873], [4.367, 3.67, 6.166], [4.859, 8.213, 11.77], [9.576, 9.604, 10.864], [8.004, 6.852, 11.434], [8.52, 5.362, 11.147], [2.173, 5.92, 10.772], [2.022, 5.938, 5.998], [6.277, 7.185, 8.016], [8.978, 8.656, 13.147], [3.202, 4.806, 6.032], [3.911, 0.792, 6.702], [8.727, 9.536, 7.213], [6.512, 2.457, 9.53], [3.847, 7.892, 7.767], [10.293, 9.017, 12.214], [3.892, 2.138, 5.744], [4.679, 3.568, 7.756], [0.535, 7.675, 8.101], [0.061, 2.708, 6.292], [8.573, 1.53, 10.793], [7.195, 4.681, 5.794], [7.486, 8.92, 6.381], [1.434, 8.998, 8.345], [0.747, 5.16, 5.282], [7.574, 6.497, 14.001], [3.81, 9.864, 5.921], [0.074, 7.026, 9.504], [6.809, 0.02, 10.755], [6.26, 8.41, 12.586], [3.082, 1.378, 12.191], [7.202, 4.192, 7.332], [10.064, 4.243, 5.943], [10.139, 1.968, 13.551], [3.733, 5.598, 10.984], [5.148, 2.332, 8.684], [7.341, 6.294, 5.733], [0.371, 0.977, 8.548], [3.131, 2.632, 11.109], [2.156, 10.451, 10.274], [2.702, 7.331, 5.409], [9.688, 4.899, 7.395], [8.979, 2.593, 8.368], [5.714, 4.137, 5.316], [10.188, 5.239, 11.318], [3.916, 4.073, 11.568], [8.266, 4.915, 9.625], [9.943, 1.676, 7.417], [4.419, 6.629, 12.054], [5.21, 1.019, 7.698], [3.654, 9.247, 12.171], [10.037, 0.959, 24.876], [2.981, 9.678, 21.178], [9.557, 2.197, 20.742], [1.288, 3.352, 22.86], [3.04, 4.769, 23.342], [1.288, 2.107, 24.448], [8.293, 7.351, 24.451], [8.238, 3.986, 20.704], [6.54, 4.77, 23.341], [4.982, 3.277, 20.631], [5.959, 2.34, 16.884], [8.558, 0.468, 20.298], [7.5, 2.66, 14.457], [8.096, 9.65, 17.266], [1.25, 4.404, 19.25], [8.299, 8.601, 22.869], [2.01, 5.861, 14.448], [1.289, 5.88, 23.061], [10.04, 10.016, 23.354], [1.291, 8.601, 22.868], [1.005, 3.089, 20.763], [2.878, 7.022, 20.971], [10.044, 8.648, 24.831], [3.039, 8.65, 24.824], [8.289, 2.104, 24.446], [3.037, 3.402, 24.817], [4.584, 1.403, 20.336], [8.17, 7.919, 20.836], [10.038, 3.4, 24.822], [4.788, 0.631, 23.058], [10.007, 9.858, 21.207], [6.343, 7.394, 21.104], [7.026, 10.068, 21.173], [9.458, 2.598, 16.353], [4.586, 8.088, 20.682], [3.087, 5.423, 19.334], [4.791, 5.884, 23.053], [8.263, 6.014, 19.94], [6.537, 3.401, 24.812], [4.406, 4.026, 18.96], [3.037, 10.018, 23.35], [10.207, 5.767, 19.311], [3.044, 6.207, 24.87], [1.703, 1.532, 19.901], [8.291, 0.628, 23.062], [10.131, 4.661, 21.256], [9.147, 4.032, 18.774], [8.454, 9.068, 19.162], [3.039, 0.961, 24.873], [4.522, 9.291, 19.047], [1.287, 0.629, 23.063], [4.786, 3.358, 22.858], [6.538, 10.019, 23.35], [1.34, 9.445, 18.893], [6.541, 6.208, 24.869], [10.188, 7.253, 20.799], [8.295, 3.352, 22.86], [8.292, 5.881, 23.058], [7.771, 3.006, 17.792], [3.23, 0.382, 19.472], [4.787, 2.107, 24.442], [4.792, 7.354, 24.448], [10.04, 6.206, 24.874], [10.04, 4.767, 23.346], [4.422, 4.309, 14.668], [1.291, 7.352, 24.453], [3.058, 4.235, 21.148], [6.542, 8.65, 24.822], [8.271, 0.937, 18.221], [4.79, 8.606, 22.866], [6.536, 0.961, 24.87], [1.321, 8.368, 20.767], [2.958, 5.399, 17.113], [7.23, 7.826, 16.988], [4.568, 1.104, 14.767], [10.146, 2.906, 11.619], [5.049, 7.961, 17.349], [1.589, 2.99, 10.846], [0.885, 8.236, 17.563], [2.218, 8.234, 16.508], [3.468, 0.832, 17.408], [1.455, 7.007, 18.971], [8.948, 1.798, 14.895], [8.34, 6.269, 16.095], [4.489, 7.056, 15.399], [6.431, 4.564, 21.329], [7.398, 4.559, 16.624], [6.971, 2.745, 19.665], [8.08, 4.173, 12.109], [0.566, 7.625, 11.97], [8.461, 0.167, 15.344], [10.138, 6.674, 17.403], [4.948, 0.991, 16.416], [4.598, 6.757, 19.053], [10.032, 9.138, 16.749], [6.011, 10.029, 16.712], [6.136, 3.981, 13.401], [3.413, 5.626, 15.407]]}, "structure_after_r2SCAN": {"cell_angstrom": [10.5, 10.5, 30.0], "elements": "O O O Si O O Si O O Si Si Si O O Si Si O Si O Si O Si Si Si O O Si O Si O O O Si Si O O Si O O Si O O Si O O O O O O O O O O Si O Si Si O O Si O O O O O O O O Si O O O O O O O Hf Hf Hf Hf Hf Hf O Hf O Hf O O O O Hf O Hf O O O Hf O O Hf O O O O O O Hf Hf O O O O Hf Hf O O O O O O O O O O Hf O O O O O Hf Hf Hf Hf O Hf O Hf O O O O O Hf O O O Y Y O Mo O O O Mo Y O O O O O O O O Mo O O O Y Mo", "tags": "10010000100000111011110111110010001010000100001011110011000110000111010121122221211111121222112222112211111121212121211121222121221122221212122111111111111111111111111111", "positions_angstrom": [[1.073, 10.025, 12.571], [1.394, 6.51, 7.381], [8.62, 4.161, 5.124], [0.709, 6.499, 10.827], [8.257, 10.079, 8.663], [5.277, 7.773, 5.595], [3.845, 8.242, 6.163], [9.301, 0.424, 6.562], [5.051, 8.327, 10.129], [4.896, 7.31, 8.874], [1.675, 0.043, 8.749], [8.517, 4.153, 8.252], [9.757, 8.275, 7.295], [2.667, 0.768, 7.712], [8.349, 10.495, 10.216], [6.86, 1.788, 10.969], [6.22, 2.504, 12.183], [6.628, 7.547, 6.449], [4.489, 5.874, 9.523], [2.53, 10.403, 11.847], [3.996, 2.117, 9.809], [7.704, 7.638, 12.858], [4.367, 3.67, 6.166], [4.864, 8.227, 11.758], [9.592, 9.675, 10.83], [8.021, 6.817, 11.445], [8.587, 5.342, 11.189], [2.196, 6.015, 10.636], [2.022, 5.938, 5.998], [6.277, 7.185, 8.016], [8.992, 8.678, 13.067], [3.202, 4.806, 6.032], [3.911, 0.792, 6.702], [8.727, 9.536, 7.213], [6.512, 2.483, 9.517], [3.847, 7.892, 7.767], [10.312, 9.048, 12.16], [3.892, 2.138, 5.744], [4.679, 3.568, 7.756], [0.535, 7.675, 8.101], [0.061, 2.708, 6.292], [8.594, 1.594, 10.766], [7.195, 4.681, 5.794], [7.486, 8.92, 6.381], [1.434, 8.998, 8.345], [0.747, 5.16, 5.282], [7.67, 6.564, 14.049], [3.81, 9.864, 5.921], [0.023, 7.037, 9.477], [6.815, 0.119, 10.788], [6.282, 8.393, 12.553], [3.057, 1.414, 12.164], [7.202, 4.192, 7.332], [10.064, 4.243, 5.943], [10.349, 1.851, 13.454], [3.726, 5.615, 10.95], [5.148, 2.332, 8.684], [7.341, 6.294, 5.733], [0.371, 0.977, 8.548], [3.105, 2.647, 11.055], [2.17, 10.436, 10.262], [2.702, 7.331, 5.409], [9.688, 4.899, 7.395], [8.979, 2.593, 8.368], [5.714, 4.137, 5.316], [10.259, 5.252, 11.277], [3.796, 4.095, 11.488], [8.282, 4.834, 9.681], [9.943, 1.676, 7.417], [4.365, 6.671, 12.018], [5.21, 1.019, 7.698], [3.698, 9.302, 12.161], [10.199, 1.248, 24.684], [3.163, 9.966, 20.989], [9.703, 2.489, 20.406], [1.45, 3.641, 22.668], [3.202, 5.058, 23.15], [1.449, 2.396, 24.256], [8.455, 7.64, 24.259], [8.379, 4.256, 20.447], [6.701, 5.059, 23.149], [5.136, 3.544, 20.443], [5.999, 2.553, 16.925], [8.676, 0.709, 20.112], [7.656, 2.182, 14.366], [8.152, 9.721, 17.151], [1.402, 4.674, 19.027], [8.461, 8.89, 22.677], [2.115, 6.025, 14.255], [1.451, 6.169, 22.869], [10.202, 10.304, 23.162], [1.453, 8.89, 22.676], [1.18, 3.369, 20.567], [3.064, 7.305, 20.797], [10.205, 8.936, 24.639], [3.201, 8.938, 24.632], [8.451, 2.393, 24.254], [3.199, 3.691, 24.624], [4.774, 1.676, 20.097], [8.337, 8.134, 20.704], [10.2, 3.689, 24.63], [4.95, 0.92, 22.865], [10.147, 10.136, 21.013], [6.507, 7.64, 20.96], [7.142, 10.345, 20.998], [9.623, 2.456, 16.235], [4.782, 8.387, 20.505], [3.262, 5.714, 19.164], [4.952, 6.173, 22.861], [8.426, 6.28, 19.748], [6.698, 3.69, 24.62], [4.596, 4.34, 18.778], [3.199, 10.306, 23.158], [10.378, 6.042, 19.109], [3.206, 6.496, 24.678], [1.897, 1.829, 19.705], [8.453, 0.916, 22.87], [10.277, 4.914, 21.019], [9.152, 4.44, 18.334], [8.566, 9.26, 19.034], [3.2, 1.25, 24.68], [4.701, 9.567, 18.839], [1.448, 0.918, 22.871], [4.948, 3.646, 22.666], [6.7, 10.307, 23.158], [1.556, 9.709, 18.778], [6.702, 6.496, 24.677], [10.372, 7.506, 20.614], [8.456, 3.641, 22.668], [8.453, 6.169, 22.866], [7.942, 3.071, 17.538], [3.4, 0.648, 19.285], [4.949, 2.396, 24.25], [4.954, 7.642, 24.256], [10.201, 6.494, 24.682], [10.202, 5.056, 23.154], [4.607, 4.611, 14.554], [1.452, 7.641, 24.26], [3.21, 4.502, 20.943], [6.703, 8.938, 24.63], [8.29, 1.064, 18.026], [4.952, 8.895, 22.674], [6.698, 1.25, 24.678], [1.502, 8.625, 20.619], [3.26, 5.864, 16.919], [7.248, 7.921, 16.877], [4.724, 1.575, 14.639], [10.2, 2.908, 11.61], [5.007, 8.189, 17.126], [1.568, 2.937, 10.702], [1.077, 8.535, 17.433], [2.411, 8.588, 16.358], [3.549, 1.003, 17.178], [1.622, 7.262, 18.783], [9.198, 1.547, 14.802], [8.419, 6.298, 16.139], [4.565, 7.424, 15.033], [6.6, 4.806, 21.124], [7.566, 4.387, 15.944], [7.158, 2.975, 19.44], [8.281, 4.212, 12.265], [0.582, 7.659, 11.909], [8.719, -0.104, 15.183], [10.273, 6.983, 17.214], [5.064, 1.226, 16.264], [4.767, 7.05, 18.899], [10.221, 9.497, 16.795], [6.12, 10.232, 16.451], [6.579, 4.017, 13.863], [3.572, 5.95, 15.157]]}, "run_times": ["melt and quench of 2 cells with the learned potential PET-MAD, 64 runs (170 atoms): 2,051 to 5,493 s each on 4 vCPUs (AMD EPYC, Intel Xeon).", "r²SCAN relaxation, 128 runs (170 atoms): 131 to 1,350 s each on 16 vCPUs (AMD EPYC, Intel Xeon).", "HSE06 single point, 4 runs (170 atoms): 487 to 845 s each on 16 vCPUs (AMD EPYC, Intel Xeon)."]}